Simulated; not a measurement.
{"formula": "LaPd6Bi", "space_group": "P4/mmm", "property": "surface energy and work function", "of": {"face": "(1 1 2)", "termination": "LaPd6Bi, with LaPd6Bi at 2.40 Å beneath it as cut"}, "method": {"name": "r²SCAN on a slab", "program": "dft", "known_error": "In our r²SCAN tests, work functions were 0.2 eV too low on average and up to 0.7 (37 faces of 16 crystals), and five elements' mean surface energies within 21% of measurement; compounds' are untested."}, "notes": ["The surface stress is rough: in our test on one face of a metal, it went from 0.8 to 1.9 N/m with the mesh and the thickness.", "The slab is bare and stoichiometric. A learned potential (PET-OMat) chose its cut and starting positions, from which r²SCAN relaxed it. A reconstruction may have been missed, and no other thickness was tried.", "The values leave out spin–orbit coupling."], "values": {"surface_energy_J_per_m2": 1.02, "work_function_eV": 3.84, "tensile_surface_stress_averaged_over_directions_N_per_m": 2.1, "outer_atoms_move_out_from_slab_middle_A": {"Pd": -0.12, "Bi": 0.05, "La": 0.26}}, "structure": {"cell": {"a": 4.169, "c": 8.236}, "sites": [["La", "1a", 0, 0, 0], ["Pd", "1c", 0.5, 0.5, 0], ["Pd", "1d", 0.5, 0.5, 0.5], ["Pd", "4i", 0, 0.5, 0.2574], ["Bi", "1b", 0, 0, 0.5]], "relaxed_in": "r²SCAN", "starting_structure": "a calculated one from the Alexandria database", "slab": {"atoms": 40, "thickness_A": 12.0, "surface_cell": {"a": 5.9, "b": 10.13, "gamma": 90.0}}}, "ground_state": {"method": "r²SCAN", "program": "dft", "energy_above_hull_meV_per_atom": 38, "magnetic_order": "none"}, "notes_on_the_results": {"notes": ["The cut breaks 20.1 Pd–Pd (2.89 to 2.97 Å), 10.0 La–Pd (2.95 to 2.97 Å) and 10.0 Pd–Bi (2.89 to 2.95 Å) bonds per nm², for the two new faces together."]}, "run_times": {"this_property": ["The learned potential PET-OMat, first guess at the structure, which DFT may not use (8 atoms): 9 s on 4 vCPUs (AMD EPYC).", "The learned potential PET-OMat, screening and relaxations of candidate slabs, 3 runs (at most 112 atoms): from 30 s (1 face) to 3.5 min (13 faces) on 16 vCPUs, summing to 4.5 min.", "r²SCAN relaxation in a fixed cell, 4 runs (cell with vacuum): from 23 s (16 atoms, 81 k-points, 5 steps) to 52 s (40 atoms, 28 k-points, 5 steps) on 16 vCPUs, summing to 2.3 min.", "r²SCAN single point, 4 runs: from 26 s (16 atoms, 800 k-points) to 1.7 min (40 atoms, 60 k-points, cell with vacuum) on 16 vCPUs, summing to 3.7 min.", "r²SCAN single point, 4 runs: from 14 s (8 atoms, 1,352 k-points) to 73 s (8 atoms, 1,680 k-points) on 4 vCPUs (AMD EPYC), summing to 2.4 min.", "Together these used 3.0 vCPU-hours.", "These runs were for 4 cuts of its faces together."]}}